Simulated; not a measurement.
{"material": "amorphous Nb₄₈Hf₃₀Ta₁₄Ti₈ oxide", "family": "optical oxide films and glasses", "design": {"base": "Nb", "second": "Ti", "second_percent": 8, "third": "Ta", "third_percent": 14, "fourth": "Hf", "fourth_percent": 30}, "nominal_atomic_percent": {"Hf": 9.06, "Nb": 14.5, "O": 69.79, "Ta": 4.23, "Ti": 2.42}, "method": "One cell of this glass, which learned potentials quenched from the melt and DFT then relaxed. One cell's values scatter about the glass's. Springs kept the hot anions from pairing. So fast a quench leaves more disorder than a real glass has, and the composition may really crystallise or unmix. VASP then calculated the cells in r²SCAN+rVV10 at one k-point, without spin. A cell counts as relaxed if no force is over 0.15 eV/Å. A learned potential proposes how the ions follow a strain or a field, and directions in which it slides are pinned. That can leave one cell's modulus a fifth too high. The moduli are Voigt's averages, an upper bound. Neighbours are counted within 1.32 times the cation's usual distance to its three nearest anions, and their means are over the cations. The mean bond length averages each kind of bond's median. The formation energy is from the elements' crystals and molecules, whose runs had their own cutoff and k-meshes, with no correction. The electrons' responses are plain r²SCAN's. The spectrum is of independent electrons on a finer mesh, with the empty bands raised by HSE06's shift. Tauc's line is fitted where α is 30,000 to 200,000 per cm, and no gap is given where it ends well below the cells' lowest transitions. The index is at 633 nm, from ε∞ in a finite field, with that spectrum's dispersion.", "check_against_measurements": {"summary": "Against measurements on dense films and bulk glasses of oxides and oxynitrides, this method's mean error, and its root-mean-square error in a change, were: density 1% low and 5% (45 cases); Young's modulus 18% low and 21% (29 cases); index 1% high and 3% (34 cases); dielectric constant κ 3% low and 37% (76 cases); Tauc gap 13% low and 23% (31 cases, and 1 with no value). Over amorphous materials of all sorts, they were 1% high and 2% for 50 bond lengths, and 1% high and 13% for 53 coordination numbers. No formation energy or thermal conductivity was compared.", "properties": {"density": {"bar": "met", "least_change_taken_as_resolved": "12%"}, "Young's modulus": {"bar": "missed, with an error in a change of 21% (23% among films), against a bar of 11% and 64% for predicting no change", "least_change_taken_as_resolved": "26%"}, "refractive index": {"bar": "missed, with an error in a change of 4.1% among films, against a bar of 3.5% and 19% for predicting no change", "least_change_taken_as_resolved": "7%"}, "dielectric constant κ": {"bar": "missed, with an error in a change of 37% (45% among films), against a bar of 15% and 90% for predicting no change", "least_change_taken_as_resolved": "57%"}, "Tauc gap": {"bar": "missed, with an error in a change of 23%, against a bar of 9% and 39% for predicting no change", "least_change_taken_as_resolved": "26%"}, "mean bond length": {"bar": "missed, with an error in a change of 2.7% among films, against a bar of 2% and 22% for predicting no change", "least_change_taken_as_resolved": "4%"}, "mean coordination number": {"bar": "missed, with an error in a change of 13% (15% among films), against a bar of 10% and 69% for predicting no change", "least_change_taken_as_resolved": "17%"}}}, "atoms_in_the_cell": {"Hf": 9, "Nb": 14, "O": 69, "Ta": 4, "Ti": 3}, "density_g_per_cm3": 5.627, "mean_coordination": 5.733, "mean_bond_length_angstrom": 1.998, "formation_energy_ev_per_atom": -3.116, "static_dielectric_constant": 19.664, "refractive_index": 2.081, "tauc_gap_ev": 4.32, "electronic_dielectric_constant": 4.136, "hse06_gap_between_levels_at_gamma_ev": 4.255, "failures": ["It gave no elastic constants. They came out unstable, which this method's noise can cause."], "structure_from_the_learned_potential": {"cubic_cell_side_angstrom": 11.378, "positions_angstrom": {"Hf": [[0.73, 2.264, 3.319], [0.388, 10.949, 9.971], [7.337, 6.377, 5.799], [8.976, 6.382, 0.13], [10.193, 3.809, 5.622], [10.859, 0.217, 6.28], [7.968, 9.876, 5.704], [1.975, 9.281, 7.687], [0.129, 10.782, 2.326]], "Nb": [[7.557, 4.45, 2.896], [9.247, 9.133, 8.79], [7.085, 2.704, 5.759], [3.064, 0.206, 3.443], [10.012, 8.301, 3.286], [4.364, 10.908, 10.036], [3.524, 6.251, 6.328], [8.438, 0.269, 3.142], [4.381, 0.745, 6.821], [1.654, 3.245, 6.9], [4.402, 3.101, 3.254], [3.563, 4.734, 9.728], [0.094, 4.511, 9.584], [7.006, 5.032, 8.896]], "O": [[9.284, 10.54, 7.153], [10.579, 2.885, 10.099], [6.245, 10.987, 10.654], [1.338, 7.534, 6.857], [5.519, 3.277, 4.75], [1.331, 1.33, 10.46], [5.315, 4.188, 9.158], [4.231, 0.536, 4.973], [6.177, 10.684, 6.645], [0.601, 4.937, 5.949], [3.777, 4.659, 2.398], [11.176, 5.966, 8.416], [1.029, 10.458, 6.511], [4.912, 9.168, 9.29], [4.475, 0.919, 8.891], [3.307, 9.972, 2.93], [9.548, 9.978, 2.422], [1.916, 3.702, 8.736], [3.585, 0.21, 0.166], [9.558, 7.273, 1.851], [3.066, 4.261, 6.409], [0.356, 9.008, 3.216], [1.688, 0.851, 1.921], [9.744, 7.981, 7.232], [8.039, 0.592, 1.283], [2.558, 6.242, 4.69], [1.46, 3.243, 1.515], [7.429, 9.151, 8.346], [9.184, 7.855, 10.136], [3.806, 5.763, 11.239], [3.808, 10.373, 7.241], [3.906, 8.074, 6.938], [11.245, 4.071, 3.76], [6.917, 6.547, 7.886], [9.574, 11.06, 4.796], [10.843, 0.863, 8.298], [11.108, 6.928, 4.559], [6.6, 8.266, 6.031], [7.102, 4.387, 6.555], [10.442, 5.358, 10.888], [6.146, 3.473, 2.249], [9.386, 10.6, 10.145], [7.299, 10.374, 3.842], [2.336, 10.292, 9.465], [7.543, 1.53, 4.225], [8.583, 4.046, 8.73], [2.623, 2.715, 4.004], [0.273, 10.385, 0.431], [0.028, 9.359, 8.771], [3.347, 5.949, 8.341], [1.207, 0.243, 4.114], [1.333, 5.917, 2.191], [8.983, 2.27, 6.616], [7.299, 5.774, 10.552], [3.325, 3.258, 11.167], [2.693, 1.655, 6.947], [9.367, 5.632, 6.109], [5.996, 1.827, 6.96], [10.418, 1.153, 2.772], [1.553, 5.126, 10.662], [7.079, 5.986, 3.81], [8.579, 3.726, 4.345], [8.546, 4.838, 1.454], [8.767, 8.207, 4.736], [8.146, 1.517, 9.651], [4.255, 1.466, 2.376], [11.015, 3.514, 7.694], [5.203, 6.018, 5.797], [0.222, 2.177, 5.586]], "Ta": [[2.408, 4.853, 1.084], [5.525, 9.102, 7.487], [10.996, 6.727, 6.707], [9.535, 2.297, 8.636]], "Ti": [[0.948, 5.704, 4.015], [7.916, 0.174, 10.875], [2.434, 1.712, 0.348]]}}, "structure_relaxed_by_dft": {"cubic_cell_side_angstrom": 11.291, "positions_angstrom": {"Hf": [[0.686, 2.265, 3.266], [0.383, 10.927, 9.878], [7.282, 6.399, 5.695], [8.912, 6.289, 0.123], [10.11, 3.797, 5.561], [10.892, 0.167, 6.134], [7.902, 9.832, 5.661], [2.016, 9.143, 7.689], [0.1, 10.693, 2.292]], "Nb": [[7.404, 4.375, 2.852], [9.256, 9.066, 8.74], [7.056, 2.715, 5.702], [2.992, 0.182, 3.514], [9.884, 8.236, 3.256], [4.269, 10.771, 9.895], [3.474, 6.238, 6.254], [8.362, 0.28, 3.062], [4.432, 0.734, 6.892], [1.666, 3.188, 6.83], [4.333, 3.085, 3.229], [3.562, 4.712, 9.65], [0.097, 4.427, 9.503], [6.965, 5.001, 8.756]], "O": [[9.285, 10.462, 7.056], [10.513, 2.774, 10.014], [6.209, 10.879, 10.492], [1.386, 7.411, 6.813], [5.504, 3.306, 4.672], [1.41, 1.325, 10.413], [5.3, 4.14, 9.05], [4.164, 0.453, 5.047], [6.148, 10.625, 6.698], [0.591, 4.913, 5.891], [3.679, 4.669, 2.46], [11.058, 5.909, 8.377], [1.145, 10.305, 6.455], [4.914, 8.959, 9.358], [4.418, 1.029, 8.911], [3.174, 9.86, 2.978], [9.42, 9.889, 2.338], [1.925, 3.668, 8.675], [3.62, 0.135, 0.178], [9.463, 7.151, 1.862], [3.059, 4.244, 6.355], [0.322, 8.927, 3.173], [1.659, 0.831, 1.947], [9.663, 7.934, 7.16], [7.93, 0.629, 1.229], [2.524, 6.224, 4.608], [1.447, 3.23, 1.506], [7.425, 9.097, 8.33], [9.2, 7.793, 10.092], [3.803, 5.745, 11.166], [3.888, 10.293, 7.515], [3.891, 8.051, 6.894], [11.122, 4.076, 3.705], [6.789, 6.568, 7.799], [9.538, 10.93, 4.691], [10.851, 0.867, 8.144], [10.996, 6.909, 4.535], [6.536, 8.26, 5.971], [7.056, 4.401, 6.503], [10.374, 5.23, 10.849], [5.975, 3.447, 2.123], [9.38, 10.594, 10.023], [7.214, 10.317, 3.81], [2.302, 10.186, 9.464], [7.47, 1.548, 4.16], [8.573, 4.015, 8.627], [2.567, 2.663, 4.027], [0.267, 10.314, 0.406], [0.074, 9.272, 8.705], [3.339, 5.936, 8.279], [1.081, 0.236, 4.127], [1.265, 5.941, 2.126], [8.898, 2.253, 6.532], [7.248, 5.738, 10.416], [3.347, 3.249, 11.135], [2.681, 1.608, 6.924], [9.287, 5.605, 6.066], [5.973, 1.863, 6.943], [10.289, 1.173, 2.703], [1.557, 5.107, 10.56], [6.985, 5.949, 3.715], [8.478, 3.729, 4.318], [8.42, 4.741, 1.431], [8.645, 8.111, 4.707], [8.007, 1.519, 9.484], [4.152, 1.419, 2.387], [10.95, 3.474, 7.614], [5.152, 6.013, 5.714], [0.204, 2.165, 5.509]], "Ta": [[2.38, 4.855, 1.066], [5.551, 8.977, 7.553], [10.918, 6.664, 6.657], [9.465, 2.239, 8.526]], "Ti": [[0.916, 5.701, 3.937], [7.825, 0.193, 10.73], [2.516, 1.672, 0.402]]}}, "run_times": ["melt and quench on the learned potential PET-MAD-S 1.6 (with VASP's single points, to correct its pressure), 6 runs (96 to 103 atoms): 5,033 to 9,786 s each on 4 vCPUs (AMD EPYC).", "r²SCAN+rVV10 relaxation in VASP, 6 runs (96 to 103 atoms): 759 to 3,354 s each on 16 vCPUs (AMD EPYC, Intel Xeon).", "r²SCAN response to a field in VASP, 4 runs (96 to 103 atoms): 2,260 to 4,670 s each on 16 vCPUs (AMD EPYC, Intel Xeon).", "r²SCAN+rVV10 force constants in VASP, 4 runs (96 to 103 atoms): 520 to 2,391 s each on 16 vCPUs (AMD EPYC, Intel Xeon).", "r²SCAN+rVV10 elastic constants in VASP, 5 runs (96 to 103 atoms): 941 to 2,100 s each on 16 vCPUs (AMD EPYC, Intel Xeon).", "HSE06 levels in VASP, 4 runs (96 to 103 atoms): 150 to 534 s each on 16 vCPUs (AMD EPYC, Intel Xeon).", "r²SCAN optical spectrum in VASP, 4 runs (96 to 103 atoms): 590 to 1,014 s each on 16 vCPUs (AMD EPYC).", "r²SCAN response to a field in VASP (again, by damped steps, as the Born charges had missed their sum rule) (103 atoms): 6,257 s on 16 vCPUs (AMD EPYC).", "r²SCAN+rVV10 elastic constants in VASP, with no result: 2,054 s on 16 vCPUs (AMD EPYC)."]}